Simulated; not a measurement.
{"formula": "InAsSe3", "space_group": "C2/m", "property": "quasiparticle band gap", "method": {"name": "G₀W₀ from r²SCAN, without phonons or spin–orbit coupling, but for the values that name the coupling", "program": "dft", "known_error": "In our tests on 16 semiconductors with heavy atoms, none an oxide, G₀W₀ from r²SCAN missed the measured band gap by 0.2 eV on average without spin–orbit coupling, and by 0.13 with it."}, "notes": ["For the gap with spin–orbit coupling, each band edge is moved as the coupling moves it in r²SCAN.", "The DFT code gives the quasiparticle levels, and our own scripts extrapolate them in plane waves and k-points and interpolate them onto a denser mesh of k-points.", "Coordinates of k are in the reciprocal axes of the conventional cell."], "structure": {"cell": {"a": 16.908, "b": 3.679, "c": 10.614, "beta": 117.26}, "sites": [["In", "4i", 0.1568, 0, 0.3894], ["As", "4i", 0.441, 0, 0.2337], ["Se", "4i", 0.1451, 0, 0.9233], ["Se", "4i", 0.3182, 0, 0.4097], ["Se", "4i", 0.4313, 0, 0.8148]], "relaxed_in": "r²SCAN+rVV10", "starting_structure": "a calculated one from the Alexandria database"}, "values": {"band_gap_eV": 1.2, "gap_type": "direct, or nearly so", "valence_top_at": "zone-boundary point k = (1, 0, −0.5)", "conduction_bottom_at": "zone-boundary point k = (1, 0, −0.5)", "least_direct_gap_eV": 1.2, "numerical_error_eV": 0.06, "quasiparticle_weight_at_valence_top": 0.75, "quasiparticle_weight_at_conduction_bottom": 0.77, "gap_between_the_same_states_in_r²SCAN_eV": 0.44, "gap_between_the_same_states_with_bare_exchange_eV": 6.1, "band_gap_with_spin_orbit_eV": 1.19, "least_direct_gap_with_spin_orbit_eV": 1.19}, "ground_state": {"method": "r²SCAN+rVV10", "program": "dft", "energy_above_hull_meV_per_atom": 102, "band_gap_eV": 0.41, "magnetic_order": "none"}, "notes_on_the_results": {"notes": ["G₀W₀ starts from r²SCAN without rVV10, whose gap on this structure is 0.44 eV.", "Other k-points, in another valley or along a flat band, lie so near an edge in energy that whether the gap is direct is too close to tell. Taken at face value, the valence band is about as high at the zone-boundary point k = (1, 0, 0) as at the zone-boundary point k = (1, 0, −0.5).", "On 24 k-points, with the screening and the empty bands cut off at 100 eV, G₀W₀'s gap is an unconverged 1.11 eV. Extrapolating the mesh, from 12 and 24 points, changes that by −0.02 eV. Extrapolating the basis, by runs with harder PAW files and cutoffs of up to 260 eV on a coarser mesh, and by a remainder that is fitted to higher cutoffs in small cells, changes it by +0.11 eV. The numerical error is about ±0.06 eV, mostly from the basis.", "Spin–orbit coupling changes r²SCAN's gap by under 0.02 eV."]}, "run_times": {"this_property": ["G₀W₀@r²SCAN quasiparticle energies with their ground state, 4 runs (10 atoms): from 15 s (3 k-points, 742 bands, 100 eV screening cutoff) to 77 s (3 k-points, 1,496 bands, 165 eV screening cutoff) on 4 vCPUs (Intel Xeon), summing to 3.0 min.", "G₀W₀@r²SCAN quasiparticle energies with their ground state, 2 runs (10 atoms): 30 s (24 k-points, 742 bands, 100 eV screening cutoff) and 64 s (3 k-points, 2,877 bands, 260 eV screening cutoff) on 16 vCPUs (Intel Xeon).", "r²SCAN+rVV10 single point with band energies (10 atoms, 81 k-points, bands at 6 k-points): 20 s on 4 vCPUs (Intel Xeon).", "r²SCAN single point, 2 runs (10 atoms): 11 s (36 k-points) and 21 s (144 k-points) on 4 vCPUs (AMD EPYC).", "r²SCAN single point with band energies, 2 runs (10 atoms, 81 k-points): 9 s (bands at 52 k-points) and 15 s (bands at 132 k-points) on 16 vCPUs (AMD EPYC).", "r²SCAN single point with band energies, 3 runs (10 atoms, 81 k-points, bands at 10 k-points): 13 to 17 s each on 4 vCPUs (AMD EPYC), summing to 44 s.", "r²SCAN+SOC single point with band energies (10 atoms, 60 k-points, with a search for the band edges over many further k-points): 18 s on 16 vCPUs (Intel Xeon).", "Together these used 55 vCPU-minutes."]}}